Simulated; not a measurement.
{"series": "H on the dangling bonds in a stack of HfO₂/SiO₂ on Si₀.₇₅Ge₀.₂₅(001)", "what_changes": "the site", "about": "These values are gathered from the members' own records, and the series may have further members that aren't given here. A pair of members is compared in the methods that have both. The methods disagree on it if two put it in opposite orders, each by more than any stated margin, and it's otherwise too close to tell if one is within that margin. Signs are counted likewise. A percentage is null where the mean size is within the margin. Agreement between methods doesn't show that they're right.", "quantities": [{"quantity": "the binding energy against the free atoms or radicals, in eV, with the Fermi level at mid-gap in Si₀.₇₅Ge₀.₂₅", "methods_and_checks": ["Plane-wave PAW DFT, with waves that fade out about a cutoff of 510 eV and end at 561, the one k-point (¼, ¼, ¼) and 0.01 eV of Gaussian smearing. The meta-GGA r²SCAN and the screened hybrid HSE06 each relaxed all the atoms, at a fixed lattice. The learned potential PET-MAD proposed the forms. Each defect is in its lowest held charge, and a group such as OH is whole unless a note says otherwise. A layer's band edges are calculated apart, in the same functional on a k-mesh, and lined up by the potential at its inner atoms. They are the bulk material's, and lack a thin layer's confinement, though a monolayer's are those of the lone sheet. A crystal's have r²SCAN's shift from spin–orbit coupling, which nothing else has, and a glass's lie in the tails of its bands. Against 10 measured activation energies of H₂'s reaction with dangling bonds and of the H's loss, with zero-point terms, HSE06 was 0.35 eV off on average (16% of their size). That missed our marks, but beat predicting no change between like cases. The others' mean misses were: HISS 0.36 eV (17%), r²SCAN 0.39 eV (18%). At the Si and Ge of a channel, its barriers counted from H₂ in the gas were on average 0.33 eV too low (21%), and its energies to free an H atom 0.48 eV too high (18%). Some of the measured barriers count from H₂ dissolved in the oxide, which could move that first error by 0.1 eV (6%) either way. Those are all in Si, SiGe, SiC or SiO₂, and no other material's, passivant's or step's energy was checked. r²SCAN's anharmonic X–H stretches were on average 2.6% from 12 measured ones, some of them on free surfaces. That failed our check, as it did no better between like cases than predicting no change. Against 10 measured levels of dangling bonds at Si and SiC under SiO₂, HSE06 was 0.58 eV off on average (28% of the gap). That failed our check, as it did no better between like cases than predicting no change. On Si its +1/0 levels were on average 0.31 eV too low (28%), and its 0/−1 levels 0.13 eV too high (12%). On SiC those of a C adatom over a second-layer C, which may not be the measured centre, were 2.01 eV too high (62%). Against 46 measured levels of main-group defects in bulk crystals, placed in the middle of such stacks' channels, HSE06 gave a value for 43, and was 0.13 eV off on average (7% of the gap). That missed our marks, but beat predicting no change between like cases. Against 24 measured levels of transition metals placed likewise, HSE06 was 0.18 eV off on average (13% of the gap). That passed our check. Against 9 measured levels in insulators, which are less surely assigned, HSE06 gave a value for 7, and was 0.54 eV off on average (8% of the insulator's calculated gap), mostly too low. That missed our marks, but beat predicting no change between like cases. Against 36 measured valence offsets at insulators, HSE06 was 0.73 eV off on average (36% of their size), mostly too low. That missed our marks, but beat predicting no change between like cases. HSE06's isotropic hyperfine couplings were a median of 22% from 9 measured ones. That missed our marks, but beat predicting no change between like cases. For HfO₂/SiO₂ on Si₀.₇₅Ge₀.₂₅(001), the HSE06 barrier for holes from amorphous HfO₂ into amorphous SiO₂, as a mean over its interfaces, is 0.54 eV (53%) under the median of 2 laboratories' measurements. "], "members": [{"member": "a dangling bond on Si, backed by one Ge, one O and one Si, at H102, 0.6 Å into the Si₀.₇₅Ge₀.₂₅ from interface 1, the upper (001) face of Si₀.₇₅Ge₀.₂₅ under SiO₂", "HSE06": 3.51, "HISS": 3.59, "r²SCAN": 3.54}, {"member": "a dangling bond on Si, backed by two Ge and one O, at H114, 0.4 Å into the Si₀.₇₅Ge₀.₂₅ from interface 4, the lower (001) face of Si₀.₇₅Ge₀.₂₅ under SiO₂", "HSE06": 3.64, "HISS": 3.72, "r²SCAN": 3.66}, {"member": "a dangling bond on Si, backed by two Ge and one Si, at H116, 0.6 Å into the Si₀.₇₅Ge₀.₂₅ from interface 4, the lower (001) face of Si₀.₇₅Ge₀.₂₅ under SiO₂", "HSE06": 3.32, "HISS": 3.4, "r²SCAN": 3.34}, {"member": "a dangling bond on Si, backed by two Si and one Ge, at H104, 0.5 Å into the Si₀.₇₅Ge₀.₂₅ from interface 1, the upper (001) face of Si₀.₇₅Ge₀.₂₅ under SiO₂", "HSE06": 3.46, "HISS": 3.52, "r²SCAN": 3.47}], "agreement": {"margin": 0.05, "all methods": {"on_each_member's_sign": {"agree": 4, "disagree": 0}, "on_each_pair's_order": {"agree": 5, "disagree": 0, "too_close_to_tell": 1}}, "HISS against HSE06": {"on_each_member's_sign": {"agree": 4, "disagree": 0}, "on_each_pair's_order": {"agree": 5, "disagree": 0, "too_close_to_tell": 1}, "mean_difference": 0.075, "mean_absolute_difference_as_percent_of_the_mean_size": 2.2, "mean_absolute_difference_in_changes_between_members_as_percent_of_their_mean_size": 5.9}, "r²SCAN against HSE06": {"on_each_member's_sign": {"agree": 4, "disagree": 0}, "on_each_pair's_order": {"agree": 5, "disagree": 0, "too_close_to_tell": 1}, "mean_difference": 0.02, "mean_absolute_difference_as_percent_of_the_mean_size": 0.6, "mean_absolute_difference_in_changes_between_members_as_percent_of_their_mean_size": 5.9}}}, {"quantity": "the energy that passivation takes up, in eV, with atoms exchanged with their elements and the Fermi level at mid-gap in Si₀.₇₅Ge₀.₂₅", "methods_and_checks": ["Plane-wave PAW DFT, with waves that fade out about a cutoff of 510 eV and end at 561, the one k-point (¼, ¼, ¼) and 0.01 eV of Gaussian smearing. The meta-GGA r²SCAN and the screened hybrid HSE06 each relaxed all the atoms, at a fixed lattice. The learned potential PET-MAD proposed the forms. Each defect is in its lowest held charge, and a group such as OH is whole unless a note says otherwise. A layer's band edges are calculated apart, in the same functional on a k-mesh, and lined up by the potential at its inner atoms. They are the bulk material's, and lack a thin layer's confinement, though a monolayer's are those of the lone sheet. A crystal's have r²SCAN's shift from spin–orbit coupling, which nothing else has, and a glass's lie in the tails of its bands. Against 10 measured activation energies of H₂'s reaction with dangling bonds and of the H's loss, with zero-point terms, HSE06 was 0.35 eV off on average (16% of their size). That missed our marks, but beat predicting no change between like cases. The others' mean misses were: HISS 0.36 eV (17%), r²SCAN 0.39 eV (18%). At the Si and Ge of a channel, its barriers counted from H₂ in the gas were on average 0.33 eV too low (21%), and its energies to free an H atom 0.48 eV too high (18%). Some of the measured barriers count from H₂ dissolved in the oxide, which could move that first error by 0.1 eV (6%) either way. Those are all in Si, SiGe, SiC or SiO₂, and no other material's, passivant's or step's energy was checked. r²SCAN's anharmonic X–H stretches were on average 2.6% from 12 measured ones, some of them on free surfaces. That failed our check, as it did no better between like cases than predicting no change. Against 10 measured levels of dangling bonds at Si and SiC under SiO₂, HSE06 was 0.58 eV off on average (28% of the gap). That failed our check, as it did no better between like cases than predicting no change. On Si its +1/0 levels were on average 0.31 eV too low (28%), and its 0/−1 levels 0.13 eV too high (12%). On SiC those of a C adatom over a second-layer C, which may not be the measured centre, were 2.01 eV too high (62%). Against 46 measured levels of main-group defects in bulk crystals, placed in the middle of such stacks' channels, HSE06 gave a value for 43, and was 0.13 eV off on average (7% of the gap). That missed our marks, but beat predicting no change between like cases. Against 24 measured levels of transition metals placed likewise, HSE06 was 0.18 eV off on average (13% of the gap). That passed our check. Against 9 measured levels in insulators, which are less surely assigned, HSE06 gave a value for 7, and was 0.54 eV off on average (8% of the insulator's calculated gap), mostly too low. That missed our marks, but beat predicting no change between like cases. Against 36 measured valence offsets at insulators, HSE06 was 0.73 eV off on average (36% of their size), mostly too low. That missed our marks, but beat predicting no change between like cases. HSE06's isotropic hyperfine couplings were a median of 22% from 9 measured ones. That missed our marks, but beat predicting no change between like cases. For HfO₂/SiO₂ on Si₀.₇₅Ge₀.₂₅(001), the HSE06 barrier for holes from amorphous HfO₂ into amorphous SiO₂, as a mean over its interfaces, is 0.54 eV (53%) under the median of 2 laboratories' measurements. "], "members": [{"member": "a dangling bond on Si, backed by one Ge, one O and one Si, at H102, 0.6 Å into the Si₀.₇₅Ge₀.₂₅ from interface 1, the upper (001) face of Si₀.₇₅Ge₀.₂₅ under SiO₂", "HSE06": -1.24, "HISS": -1.33, "r²SCAN": -1.21}, {"member": "a dangling bond on Si, backed by two Ge and one O, at H114, 0.4 Å into the Si₀.₇₅Ge₀.₂₅ from interface 4, the lower (001) face of Si₀.₇₅Ge₀.₂₅ under SiO₂", "HSE06": -1.38, "HISS": -1.45, "r²SCAN": -1.33}, {"member": "a dangling bond on Si, backed by two Ge and one Si, at H116, 0.6 Å into the Si₀.₇₅Ge₀.₂₅ from interface 4, the lower (001) face of Si₀.₇₅Ge₀.₂₅ under SiO₂", "HSE06": -1.05, "HISS": -1.13, "r²SCAN": -1.0}, {"member": "a dangling bond on Si, backed by two Si and one Ge, at H104, 0.5 Å into the Si₀.₇₅Ge₀.₂₅ from interface 1, the upper (001) face of Si₀.₇₅Ge₀.₂₅ under SiO₂", "HSE06": -1.2, "HISS": -1.26, "r²SCAN": -1.14}], "agreement": {"margin": 0.05, "all methods": {"on_each_member's_sign": {"agree": 4, "disagree": 0}, "on_each_pair's_order": {"agree": 5, "disagree": 0, "too_close_to_tell": 1}}, "HISS against HSE06": {"on_each_member's_sign": {"agree": 4, "disagree": 0}, "on_each_pair's_order": {"agree": 5, "disagree": 0, "too_close_to_tell": 1}, "mean_difference": -0.075, "mean_absolute_difference_as_percent_of_the_mean_size": 6.2, "mean_absolute_difference_in_changes_between_members_as_percent_of_their_mean_size": 9.7}, "r²SCAN against HSE06": {"on_each_member's_sign": {"agree": 4, "disagree": 0}, "on_each_pair's_order": {"agree": 5, "disagree": 0, "too_close_to_tell": 1}, "mean_difference": 0.0475, "mean_absolute_difference_as_percent_of_the_mean_size": 3.9, "mean_absolute_difference_in_changes_between_members_as_percent_of_their_mean_size": 8.7}}}]}